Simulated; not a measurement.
{"formula": "Sc5Cu4Au", "space_group": "P4/mmm", "property": "relaxed structure and formation energy", "method": {"name": "r²SCAN", "program": "dft", "known_error": "On alloys and other crystals with few anions or none in our tests, it missed measured formation enthalpies by 0.05 eV per atom and volumes by 1.5% on average. Its competing phases and elements may have used any of our builds. Put on one zero, their energies agreed within 0.13 meV per atom in nine of ten, but about one magnetic run in fifty ended in another state."}, "notes": ["A learned potential took the relaxation's first steps, and DFT finished it. No distortion of lower symmetry was looked for, except any that an order of spins or orbitals brings, so the crystal may be unstable against one.", "The values with spin–orbit coupling rest on a further run, with no atom moved. All the others leave it out.", "The hull is built from a list of measured and predicted phases of these elements, in the same method. Most of those were relaxed by a learned potential and then loosely by DFT, which in a few left the potential's cell as it was.", "In our tests the cohesive energies of 22 transition metals missed by 0.4 eV per atom on average, and a compound carries its elements' errors in proportion.", "The states at the Fermi level are averaged over about 0.1 eV.", "A label such as Sc1 counts that element's sites, in the structure's order.", "The formation energy is relative to hcp Sc (ferromagnetic in r²SCAN, unlike the real metal; the moments lower that metal by about 40 meV per Sc atom), fcc Cu and fcc Au.", "Our list of phases has no other structure of this formula, so none was compared."], "values": {"formation_energy_eV_per_atom": -0.386, "energy_above_hull_meV_per_atom": 10, "cohesive_energy_eV_per_atom": 4.3, "band_gap_eV": 0.0, "states_at_fermi_level_per_eV_per_atom": 0.62, "unenhanced_sommerfeld_coefficient_mJ_per_K2_per_mol_of_atoms": 1.46, "density_g_per_cm3": 6.43, "volume_Å3_per_atom": 17.44, "magnetic_order": "none", "formation_energy_with_spin_orbit_eV_per_atom": -0.394, "band_gap_with_spin_orbit_eV": 0.0, "states_at_fermi_level_with_spin_orbit_per_eV_per_atom": 0.62, "dimensions_of_bonding": 3, "is_polar": false, "nearest_neighbours_Å": {"Sc–Cu": 2.81, "Sc–Au": 2.91}, "neighbours": {"Sc1": "8 Cu at 2.81 Å and 6 Sc (2 at 3.21 and 4 at 3.27 Å)", "Sc2": "8 Cu (4 at 2.81 and 4 at 2.82 Å) and 6 Sc (1 at 3.20, 1 at 3.21 and 4 at 3.27 Å)", "Sc3": "4 Cu at 2.81 Å, 4 Au at 2.91 Å and 6 Sc (1 at 3.20, 4 at 3.27 and 1 at 3.53 Å)", "Cu1": "8 Sc (4 at 2.81 and 4 at 2.82 Å) and 6 Cu (1 at 3.19, 1 at 3.21 and 4 at 3.27 Å)", "Cu2": "8 Sc at 2.81 Å, 5 Cu (1 at 3.21 and 4 at 3.27 Å) and 1 Au at 3.37 Å", "Au": "8 Sc at 2.91 Å, 4 Au at 3.27 Å and 2 Cu at 3.37 Å"}, "lowest_mixture_of_other_formulas": [{"formula": "ScCu", "space_group": "Pm-3m", "share_of_atoms": 0.4, "formation_energy_eV_per_atom": -0.27, "structure_is_from": "the Materials Project"}, {"formula": "Sc2Au", "space_group": "Pnma", "share_of_atoms": 0.3, "formation_energy_eV_per_atom": -0.715, "structure_is_from": "the Materials Project"}, {"formula": "ScCu2", "space_group": "I4/mmm", "share_of_atoms": 0.3, "formation_energy_eV_per_atom": -0.245, "structure_is_from": "the Materials Project"}], "energy_above_that_mixture_meV_per_atom": 10}, "structure": {"cell": {"a": 3.268, "c": 16.334}, "sites": [["Sc", "1a", 0, 0, 0], ["Sc", "2g", 0, 0, 0.1963], ["Sc", "2g", 0, 0, 0.392], ["Cu", "2h", 0.5, 0.5, 0.0976], ["Cu", "2h", 0.5, 0.5, 0.2939], ["Au", "1d", 0.5, 0.5, 0.5]], "relaxed_in": "r²SCAN", "before_relaxation": {"source": "a calculated one from the Alexandria database", "space_group": "P4/mmm", "cell": {"a": 3.272, "c": 16.651}, "sites": [["Sc", "1a", 0, 0, 0], ["Sc", "2g", 0, 0, 0.1965], ["Sc", "2g", 0, 0, 0.3928], ["Cu", "2h", 0.5, 0.5, 0.0979], ["Cu", "2h", 0.5, 0.5, 0.2943], ["Au", "1d", 0.5, 0.5, 0.5]]}}, "notes_on_the_results": {"notes": ["The relaxed crystal is itself among the listed phases, one from Alexandria.", "No lower state came from starting with parallel or opposed spins."]}, "run_times": {"relaxation_and_ground_state": ["The learned potential PET-MAD, first guess at the structure, which DFT may not use (10 atoms): 12 s on 4 vCPUs (Intel Xeon).", "r²SCAN single point, 10 runs (10 atoms): from 9 s (256 k-points, light settings) to 35 s (256 k-points, spin-polarised, light settings) on 4 vCPUs (AMD EPYC), summing to 3.1 min.", "r²SCAN single point, 2 runs (20 atoms, 128 k-points, spin-polarised, light settings): 11 to 15 s each on 16 vCPUs (AMD EPYC).", "r²SCAN relaxation, 2 runs (10 atoms): 12 s (484 k-points, 4 steps) and 14 s (256 k-points, 5 steps) on 16 vCPUs (AMD EPYC).", "r²SCAN single point with band energies (10 atoms, 288 k-points, bands at 141 k-points): 10 s on 16 vCPUs (AMD EPYC).", "r²SCAN single point with density of states (10 atoms, 98 k-points, 784-point k-mesh for the density of states): 18 s on 4 vCPUs (AMD EPYC).", "r²SCAN+SOC single point with density of states (10 atoms, 98 k-points, 784-point k-mesh for the density of states): 18 s on 16 vCPUs (AMD EPYC).", "Together these used 36 vCPU-minutes."]}}